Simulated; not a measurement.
{"formula": "NiPt3O6", "space_group": "Cmmm", "property": "orbital make-up of the electronic states", "method": {"name": "r²SCAN+U (U = 2.4 eV on Ni), with Löwdin's projections of the states", "program": "our DFT code", "known_error": "In our tests on eleven compounds of Cr to Ni, VASP's U, which acts on other orbitals than our DFT code's, gave the d states 1 to 9 points more of the valence edge, in one made the lowest empty state another band's, and moved the d states' centre up by up to 0.4 eV and the anion's p down by up to 0.6 in the five where those were compared, while another choice of orbitals often changes a share by 10 to 60% of itself."}, "notes": ["Our DFT code projects the states on free atoms' orbitals, made orthogonal by Löwdin's method, and our own script averages over energy, so counts and shares are approximate.", "A shell's centre is the mean energy of the middle 80% of its filled states, over all its element's atoms, and its marks are the means around their 10% and 90% points. Its count includes its share of the bonds, so a formally empty shell has one too.", "What a shell has below the lowest energy that is counted, as in the 2s bands of N, O and F, is left out, so its count can be short.", "Energies are from the valence-band top, and states are counted down to −12 eV. A shell may have gaps between its marks, so its centre is a mean and needn't be a level. Weight in a distant band can pull a mark far out, and the centre too.", "The U lowers the filled states of the shell that it acts on and raises the empty ones, so these figures depend on its size.", "The shares of the highest filled and the lowest empty state are means over any states that are degenerate with them. Those within 0.3 eV can differ, since a flatter band nearby can outweigh that state.", "The rest of the states lies in shells that aren't named, such as most elements' outer s, or in no orbital, as between the atoms. Most metals' empty p shells aren't projected on, so their neighbours' counts and shares take in part of that weight.", "These states are calculated without spin–orbit coupling, which would split Pt 5d.", "The remaining notes are on the crystal's structure and ground state.", "In our tests on oxides of divalent Mn or Ni, the gap in r²SCAN with a U was mostly too narrow, by up to 1.8 eV.", "r²SCAN+U can choose the wrong magnetic order, or give one to a crystal that really has none."], "structure": {"cell": {"a": 7.145, "b": 9.889, "c": 3.159}, "sites": [["Ni", "2a", 0, 0, 0], ["Pt", "2b", 0.5, 0, 0], ["Pt", "4f", 0.25, 0.25, 0.5], ["O", "4j", 0, 0.147, 0.5], ["O", "8p", 0.2104, 0.3727, 0]], "relaxed_in": "r²SCAN+U (U = 2.4 eV on Ni)", "starting_structure": "a calculated one from the Materials Project"}, "values": {"filled_shells": {"Ni 3d": {"electrons_per_atom": 8.2, "centre_eV": -4.63, "lower_mark_eV": -6.9, "upper_mark_eV": -3.1}, "Pt 5d": {"electrons_per_atom": 7.9, "centre_eV": -4.26, "lower_mark_eV": -8.4, "upper_mark_eV": -1.6}, "O 2p": {"electrons_per_atom": 4.9, "centre_eV": -5.59, "lower_mark_eV": -8.6, "upper_mark_eV": -2.2}}, "shares_within_0.3_eV_of_the_valence_band_top_percent": {"Pt 5d": 78, "O 2p": 10, "the rest": 12}, "shares_within_0.3_eV_of_the_conduction_band_bottom_percent": {"Pt 5d": 53, "O 2p": 28, "Ni 3d": 5, "the rest": 14}, "shares_of_the_highest_filled_state_percent": {"Pt 5d": 79, "O 2p": 11, "the rest": 10}, "shares_of_the_lowest_empty_state_percent": {"Pt 5d": 50, "O 2p": 19, "Ni 3d": 14, "the rest": 17}}, "ground_state": {"method": "r²SCAN+U", "program": "our DFT code", "energy_above_hull_meV_per_atom": 0, "magnetic_order": "antiferromagnetic"}, "run_times": {"this_property": ["Our DFT code, r²SCAN+U single point with density of states (20 atoms, 6×6×6 k-mesh, 12×12×12 k-mesh for the density of states, spin-polarised): 60 s on 16 vCPUs (AMD EPYC)."]}}